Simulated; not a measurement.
{"formula": "Sr", "space_group": "Fm-3m", "property": "the elastic constants, and the bulk, shear and Young's moduli", "method": {"name": "small strains, starting from the crystal as relaxed in PBE", "program": "our DFT code", "run_in": "PBE", "as_run": ["Our DFT code strained the relaxed crystal, in PBE."], "in_general": "The cell is strained slightly along each independent direction, its atoms are relaxed, and the elastic constants are read from the stresses, in the ground state's own method and magnetic order. The moduli are Hill's means for a dense polycrystal at 0 K. They say how a perfect crystal gives at first, and nothing of when it yields or breaks. Our DFT code, VASP or ABINIT gives the forces and stresses, and our own scripts fit the constants to them. Outside our DFT code they also relax the atoms, and they correct VASP's stress for its cutoff."}, "notes": ["Our DFT code strained the relaxed crystal, in PBE."], "caution": "Some of these results are doubtful; see the notes after them.", "structure": {"cell": {"a": 6.027}, "sites": [["Sr", "4a", 0, 0, 0]], "relaxed_in": "PBE", "starting_structure": "a measured one from the Crystallography Open Database"}, "values": {"bulk_modulus_in_GPa": 11, "shear_modulus_in_GPa": 6, "Young's_modulus_in_GPa": 16}, "notes_on_the_results": {"notes": ["Elastic constants in GPa (atoms relaxed under strains of about 2%): C₁₁ = 14.2, C₁₂ = 9.6, C₄₄ = 12.6.", "A polycrystal, by Hill's mean: bulk modulus 11.1 GPa, shear modulus 6.5 GPa, Young's modulus 16.3 GPa, Poisson's ratio 0.26. The crystal is so anisotropic that the mean is only a rough guide, since Reuss's and Voigt's bounds put the shear modulus between 4.5 and 8.5 GPa."]}, "run_times": {"this_calculation": ["Our DFT code, PBE relaxation in a fixed cell for the elastic constants, 2 runs (1 atom, 19×19×19 k-mesh, 1 step): 13 to 14 s each on 4 vCPUs (Intel Xeon)."]}}